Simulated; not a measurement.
{"formula": "Cs2TiI6", "space_group": "Fm-3m", "property": "refractive index and optical absorption", "method": {"name": "r²SCAN+rVV10 by independent particles, moved to HSE06's gap, without excitons, local fields, phonons or spin–orbit coupling", "program": "dft", "known_error": "In our tests on 54 crystals with direct gaps over 1.2 eV, it missed the refractive index measured below the gap by 3% on average, while Abbe numbers were about a quarter too high, and absorption near the edge was often only half the measured."}, "notes": ["If p, d or f levels of I form a band edge, spin–orbit coupling mixes them, which can brighten a weak or forbidden transition, though not one that parity forbids.", "The onsets share the error of HSE06's gap. We have no test on such crystals, and in our tests on other compounds of early transition metals HSE06 was usually wider than the measured gap, mostly an edge of absorption, by 0.4 to 1.0 eV.", "The remaining notes are on the crystal's structure and ground state.", "With spin–orbit coupling a gap in r²SCAN+rVV10 is usually too narrow, so it needn't be nearer the real one than the gap without."], "caution": "Some of these results are doubtful; see the notes after them.", "values": {"refractive_index_at_long_wavelengths": 2.29, "electronic_permittivity": 5.26, "refractive_index_at_589_nm": 3.29, "abbe_number": null, "onset_of_direct_absorption_at_1_per_μm_eV": 1.95, "onset_above_band_gap_eV": 0.15, "onset_of_direct_absorption_at_10_per_μm_eV": 2.16, "direct_absorption_at_589_nm_per_μm": 4.6, "efficiency_of_an_ideal_solar_cell_0.5_μm_thick_by_direct_absorption_percent": 22.2}, "structure": {"cell": {"a": 11.42}, "sites": [["Cs", "8c", 0.25, 0.25, 0.25], ["Ti", "4a", 0, 0, 0], ["I", "24e", 0.2416, 0, 0]], "relaxed_in": "r²SCAN+rVV10", "starting_structure": "a calculated one from the Materials Project"}, "ground_state": {"method": "r²SCAN+rVV10", "program": "dft", "energy_above_hull_meV_per_atom": 0, "magnetic_order": "none"}, "notes_on_the_results": {"notes": ["Every transition is moved up by 0.78 eV, which makes the least direct gap 1.83 eV, as in HSE06. The band gap in HSE06 is 1.79 eV, and without phonons nothing is absorbed between the two.", "The transition across r²SCAN+rVV10's least direct gap, at X, is forbidden or nearly so: its Kane energy 2|p|²/m is under 0.01 eV. The first transition at that point whose mean Kane energy is 1 eV or more lies 0.54 eV higher.", "Up to 9 eV, the mean ε₂, smoothed by 0.1 eV, has peaks of 8.7 at 2.4 eV, 3.4 at 2.9 eV, 4.5 at 3.8 eV and 3.8 at 5.5 eV.", "Light of 589 nm lies above the direct gap, so the index there is the real part of a complex one, which we haven't tested and which can change fast with the wavelength. The index doesn't rise from 656 nm to 486, where it is 2.80 and 1.48, so it has no Abbe number.", "Sunlight (AM1.5G) offers 19.8 mA/cm² above the band gap of 1.79 eV, of which a film 500 nm thick on a mirror, with no reflection at its front, absorbs 16.2. With only the radiative loss of a perfect absorber with that gap, a film's efficiency would be 22.2%.", "Spin–orbit coupling, which is left out, narrows the least direct gap by 0.15 eV, and may move the onsets by as much. The absorption at 589 nm could then be much stronger.", "The remaining notes are on the crystal's structure and ground state.", "At its size, the gap in r²SCAN+rVV10 is typically 20 to 40% too narrow, by our tests, and can be under half the real one."]}, "run_times": {"this_property": ["HSE06 single point (9 atoms, 4×4×4 k-mesh): 11 s on 16 vCPUs (AMD EPYC).", "r²SCAN+rVV10 single point with independent-particle optics (9 atoms, 4×4×4 k-mesh, 133 bands, k·p interpolation between the k-points): 54 s on 4 vCPUs (Intel Xeon).", "r²SCAN+rVV10 single point with independent-particle optics (9 atoms, 4×4×4 k-mesh, 1 k-point for the optics, 22 empty bands): 37 s on 4 vCPUs (Intel Xeon).", "Together these used 9.0 vCPU-minutes."]}}